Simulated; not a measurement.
{"formula": "AgPb2Cl5", "space_group": "C2/c", "property": "spin–orbit splittings at the band edges", "method": {"name": "r²SCAN with spin–orbit coupling", "program": "dft", "known_error": "In our tests on 11 semiconductors with no atom heavier than tellurium, r²SCAN's split-off energies were typically 5% under the measured ones (in Carrier and Wei, arXiv:cond-mat/0403409), while its gaps are usually too narrow, and its spin splittings have had only one test against measurement (Sakano et al., arXiv:1205.3005)."}, "notes": ["The bands, and so the gap, were made self-consistent with spin–orbit coupling, with no atom moved.", "The crystal has an inversion, which with time reversal keeps every level twofold, so no band's spins are split.", "Coordinates of k are in the reciprocal axes of the conventional cell.", "The remaining notes are on the crystal's structure and ground state.", "r²SCAN+rVV10 puts Cu's and Ag's filled d levels too high, so such a compound's gap is typically 1 to 2 eV too narrow, and can close.", "With spin–orbit coupling a gap in r²SCAN+rVV10 is usually too narrow, so it needn't be nearer the real one than the gap without."], "values": {"r²SCAN_gap_without_the_coupling_eV": 2.67, "r²SCAN_gap_with_the_coupling_eV": 2.04, "valence_top_at": "Γ", "conduction_bottom_at": "near k = (1, 0.25, −0.13)", "valence_spin_splitting_meV": 0, "valence_spin_splitting_coefficient_α_eV_Å": 0, "conduction_spin_splitting_meV": 0, "conduction_spin_splitting_coefficient_α_eV_Å": 0}, "structure": {"cell": {"a": 15.72, "b": 6.712, "c": 7.651, "beta": 96.13}, "sites": [["Ag", "4c", 0.25, 0.25, 0], ["Pb", "8f", 0.103, 0.2316, 0.5651], ["Cl", "4e", 0, 0.0764, 0.25], ["Cl", "8f", 0.0856, 0.3799, 0.9224], ["Cl", "8f", 0.222, 0.0881, 0.3177]], "relaxed_in": "r²SCAN+rVV10", "starting_structure": "a calculated one from the Open Quantum Materials Database"}, "ground_state": {"method": "r²SCAN+rVV10", "program": "dft", "energy_above_hull_meV_per_atom": 6, "magnetic_order": "none"}, "notes_on_the_results": {"notes": ["Without the coupling, neither edge is a threefold level that lies clear of the other bands, so no split-off energy is given."]}, "run_times": {"this_property": ["r²SCAN single point (16 atoms, 30 k-points): 10 s on 4 vCPUs (Intel Xeon).", "r²SCAN single point (16 atoms, 100 k-points): 5 s on 16 vCPUs (AMD EPYC).", "r²SCAN single point with band energies (16 atoms, 30 k-points, bands at 72 k-points): 9 s on 16 vCPUs (Intel Xeon).", "r²SCAN single point with band energies (16 atoms, 30 k-points, bands at 10 k-points): 15 s on 4 vCPUs (Intel Xeon).", "r²SCAN+SOC single point with band energies (16 atoms, 30 k-points, with a search for the band edges over many further k-points): 37 s on 16 vCPUs (Intel Xeon).", "Together these used 15 vCPU-minutes."]}}